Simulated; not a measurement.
{"formula": "CaLaPd2", "space_group": "Fm-3m", "property": "orbital make-up of the electronic states", "method": {"name": "r²SCAN, with Löwdin's projections of the states", "program": "our DFT code", "known_error": "In our tests on 61 crystals, our DFT code and VASP agreed within 0.05 eV on a centre and 1 point on a share nine times in ten, but another choice of orbitals often changes a share by 10 to 60% of itself, and typically moves a centre by 0.1 eV, or by 0.3 for an early metal's d and 0.7 for a metal's p."}, "notes": ["Our DFT code projects the states on free atoms' orbitals, made orthogonal by Löwdin's method, and our own script averages over energy, so counts and shares are approximate.", "A shell's centre is the mean energy of the middle 80% of its filled states, over all its element's atoms, and its marks are the means around their 10% and 90% points. Its count includes its share of the bonds, so a formally empty shell has one too.", "Energies are from the Fermi level, and states are counted down to −12 eV, or −17 for La 5d. A shell may have gaps between its marks, so its centre is a mean and needn't be a level. Weight in a distant band can pull a mark far out, and the centre too.", "Densities of states are of both spins, and are converged to about 5%, except beside narrow peaks and in dips. Those at the Fermi level are averaged over about 0.1 eV, so beside a steep edge they take in its tail.", "The rest of the states lies in shells that aren't named, such as most elements' outer s, or in no orbital, as between the atoms. Most metals' empty p shells aren't projected on, so their neighbours' counts and shares take in part of that weight.", "The empty d shell of Ca is projected on for the shares, and not for the counts.", "The d shells of Ca and La are wide enough to take in part of the neighbours' states, so their weight in the filled states and at the Fermi level can be too high.", "The f shell of La is empty in the free atom, so its count is mixed in from other states, and its weight in the filled states and at the Fermi level depends much on the projection.", "The remaining notes are on the crystal's structure and ground state.", "The crystal lies 47 meV per atom above another structure of this formula, one from Alexandria in space group Amm2."], "values": {"filled_shells": {"La 5d": {"electrons_per_atom": 2.3, "centre_eV": -2.31, "lower_mark_eV": -3.8, "upper_mark_eV": -0.2}, "La 4f": {"electrons_per_atom": 0.2, "centre_eV": -2.42, "lower_mark_eV": -3.6, "upper_mark_eV": -0.5}, "Pd 4d": {"electrons_per_atom": 9.4, "centre_eV": -3.06, "lower_mark_eV": -3.7, "upper_mark_eV": -2.3}}, "states_at_the_fermi_level_per_eV_per_atom": 0.56, "mean_states_per_eV_per_atom_in_ranges_from_the_fermi_level": {"−1.5 to 0 eV": 0.46, "−0.3 to 0 eV": 0.49, "0 to 0.3 eV": 0.62, "0 to 1.5 eV": 0.67}, "shares_at_the_fermi_level_percent": {"La 5d": 47, "Pd 4d": 12, "Ca 3d": 12, "La 4f": 3, "the rest": 26}, "states_at_the_fermi_level_per_eV_per_atom_of_its_element": {"Ca 3d": 0.26, "La 5d": 1.05, "La 4f": 0.06, "Pd 4d": 0.14}}, "structure": {"cell": {"a": 7.19}, "sites": [["Ca", "4a", 0, 0, 0], ["La", "4b", 0.5, 0.5, 0.5], ["Pd", "8c", 0.25, 0.25, 0.25]], "relaxed_in": "r²SCAN", "starting_structure": "a calculated one from the Alexandria database"}, "ground_state": {"method": "r²SCAN", "program": "our DFT code", "energy_above_hull_meV_per_atom": 47, "magnetic_order": "none"}, "notes_on_the_results": {"notes": ["Within 1.5 eV of the Fermi level the density of states, per eV and atom and averaged over about 0.1 eV, is highest (0.95) at the upper end of that range. Within 1.5 eV of the Fermi level it is lowest (0.17) at −0.70 eV."]}, "run_times": {"this_property": ["Our DFT code, r²SCAN single point with density of states, 2 runs (4 atoms, 9×9×9 k-mesh, 16×16×16 k-mesh for the density of states): 22 s each on 4 vCPUs (Intel Xeon).", "Of these, the runs added for the analysis of the shells (methods run: r²SCAN) used 88 vCPU-seconds.", "Of these, the runs added for the analysis of the Fermi level (methods run: r²SCAN) used 88 vCPU-seconds.", "A calculation may also rest on runs that weren't added for it."]}}